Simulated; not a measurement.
{"formula": "BaAg2Sn", "space_group": "R-3m", "property": "core-level shift in X-ray photoemission", "of": {"line": "Sn 3d", "reference": "white tin, in space group 141"}, "method": {"name": "r²SCAN without spin–orbit coupling, with a core electron lifted to the Fermi level on one atom in a supercell of 32 atoms, and the valence electrons relaxed (ΔSCF). Our own script subtracts the reference crystal's result", "program": "VASP 6.6.1", "known_error": "In our tests on 43 lines of metals it missed the measured shifts by 0.3 eV on average, and Pd's and Pt's in intermetallics were about 0.6 too high."}, "notes": ["A positive shift is a higher binding energy than the reference's. The initial-state part is from the level's depth in the ground state, and the screening part is positive where the hole is screened less well than in the reference. Satellites, vibrations and surfaces are left out.", "The level's depth is from the crystal's own cell, and the screening part from two runs of the supercell with the same settings, with the hole and without. There the hole's atom is a species of its own, and the others may have softer PAW files.", "The reference was calculated at its measured structure."], "structure": {"cell": {"a": 4.847, "c": 16.863}, "sites": [["Ba", "3a", 0, 0, 0], ["Ag", "6c", 0, 0, 0.199], ["Sn", "3b", 0, 0, 0.5]], "relaxed_in": "r²SCAN", "starting_structure": "a calculated one from the Alexandria database"}, "values": {"binding_energy_from_the_fermi_level_eV": 484.78, "binding_energy_shift_eV": -0.12, "initial_state_part_eV": -0.24, "screening_part_eV": 0.12, "counted_from": "the Fermi level", "reference_counted_from": "the Fermi level"}, "ground_state": {"method": "r²SCAN", "program": "our DFT code", "energy_above_hull_meV_per_atom": 78, "magnetic_order": "none"}, "notes_on_the_results": {"notes": ["The remaining notes are on the crystal's structure and ground state.", "Another structure of this formula, one from Alexandria in space group Pnma, lies 17 meV per atom below the crystal."]}, "run_times": {"this_property": ["VASP, r²SCAN ground state with its core levels, 2 runs: 51 s (2 atoms, 4,320 k-points) and 1.7 min (4 atoms, 1,936 k-points) on 16 vCPUs (AMD EPYC).", "VASP, r²SCAN ΔSCF core-level binding energy from a ground state and a core-hole run, 2 runs (32 atoms): 2.8 min (3×3×3 k-mesh) and 3.2 min (25 k-points) on 16 vCPUs (AMD EPYC).", "Together these used 2.3 vCPU-hours.", "Its runs, timed or not, include those on its reference."]}}